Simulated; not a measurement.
{"formula": "K3Tm2BiTe6", "space_group": "C2/m", "property": "relaxed structure and formation energy", "method": {"name": "r²SCAN+rVV10", "program": "Our DFT code, and our DFT code for spin–orbit coupling"}, "notes": ["A learned potential took the relaxation's first steps, and DFT finished it. No distortion of lower symmetry was looked for, except any that an order of spins or orbitals brings, so the crystal may be unstable against one.", "The values with spin–orbit coupling rest on a further run, with no atom moved. All the others leave it out. In our tests on four compounds of Pb, formation energies lay 0.12 eV per atom below measured enthalpies on average without the coupling, and 0.03 below with it.", "The hull is built from a list of measured and predicted phases of these elements, in the same method. Most of those were relaxed by a learned potential and then loosely by DFT, which in a few left the potential's cell as it was.", "A label such as K1 counts that element's sites, in the structure's order.", "Our list of phases has no other structure of this formula, so none was compared.", "Tm is calculated as trivalent, with its 4f electrons held in the core, so their moment and levels are left out. Its PAW file is pslibrary's, regenerated with an added f projector that was set by agreement with VASP.", "Without spin–orbit coupling, the gap in r²SCAN+rVV10 of a compound of Pb, Bi or Po can be far wider than the real one, as it is in PbTe and Bi₂Te₃.", "With spin–orbit coupling a gap in r²SCAN+rVV10 is usually too narrow, so it needn't be nearer the real one than the gap without."], "values": {"formation_energy_eV_per_atom": -1.322, "energy_above_hull_meV_per_atom": 3, "band_gap_eV": 2.38, "gap_is_direct": false, "least_direct_gap_eV": 2.64, "density_g_per_cm3": 5.68, "volume_Å3_per_atom": 34.85, "magnetic_order_without_4f_moments": "none", "formation_energy_with_spin_orbit_eV_per_atom": -1.293, "band_gap_with_spin_orbit_eV": 1.56, "least_direct_gap_with_spin_orbit_eV": 1.59, "dimensions_of_bonding": 3, "is_polar": false, "nearest_neighbours_Å": {"Tm–Te": 3.06, "Bi–Te": 3.13, "K–Te": 3.44}, "neighbours": {"K1": "6 Te (2 at 3.44 and 4 at 3.50 Å) [KTe₆ octahedron, angles 79 to 101°]", "K2": "6 Te (2 at 3.47, 2 at 3.48 and 2 at 3.50 Å) [KTe₆ octahedron, angles 78 to 102°]", "Tm": "6 Te at 3.06 Å [TmTe₆ octahedron, angles 86 to 92°]", "Bi": "6 Te (2 at 3.13 and 4 at 3.14 Å) [BiTe₆ octahedron, angles 87 to 93°]", "Te1": "2 Tm at 3.06 Å, 1 Bi at 3.13 Å and 3 K (1 at 3.44 and 2 at 3.48 Å)", "Te2": "2 Tm at 3.06 Å, 1 Bi at 3.14 Å and 3 K (1 at 3.47 and 2 at 3.50 Å)"}, "lowest_mixture_of_other_formulas": [{"formula": "KTmTe2", "space_group": "R-3m", "share_of_atoms": 0.667, "formation_energy_eV_per_atom": -1.623, "structure_is_by_analogy": true}, {"formula": "KBiTe2", "space_group": "R-3m", "share_of_atoms": 0.333, "formation_energy_eV_per_atom": -0.729, "structure_is_by_analogy": true}], "energy_above_that_mixture_meV_per_atom": 3}, "structure": {"cell": {"a": 7.725, "b": 13.379, "c": 8.491, "beta": 107.65}, "sites": [["K", "2a", 0, 0, 0], ["K", "4g", 0, 0.3366, 0], ["Tm", "4h", 0, 0.1672, 0.5], ["Bi", "2d", 0, 0.5, 0.5], ["Te", "4i", 0.2285, 0, 0.7091], ["Te", "8j", 0.2408, 0.3295, 0.7106]], "relaxed_in": "r²SCAN+rVV10", "before_relaxation": {"source": "a calculated one from the Alexandria database", "space_group": "C2/m", "cell": {"a": 7.807, "b": 13.525, "c": 8.644, "beta": 107.53}, "sites": [["K", "2a", 0, 0, 0], ["K", "4g", 0, 0.3363, 0], ["Tm", "4h", 0, 0.1671, 0.5], ["Bi", "2d", 0, 0.5, 0.5], ["Te", "4i", 0.2274, 0, 0.7065], ["Te", "8j", 0.2399, 0.3294, 0.7075]]}}, "notes_on_the_results": {"notes": ["Through its 6 Te, Tm shares edges with 3 Tm and 3 Bi. Through its 6 Te, Bi shares edges with 6 Tm. That count leaves out K.", "The formation energy is relative to bcc K, hcp Tm (with weak ferromagnetic 5d moments in r²SCAN+rVV10; another order or stacking of that metal may lie slightly lower), rhombohedral Bi and trigonal Te.", "Formation energies here have false steps from one lanthanide to the next. The energy above the hull mostly cancels these steps. These calculations overstate the lanthanides' contraction. In our r²SCAN tests against measured cells, insulators' volumes were typically 2% too large with Pr or Nd and 1 to 2% too small with Dy to Tm, against 0.5% too large with Y, La or Lu. Tm's empty 4f level may really lie below the conduction band, and narrow the gap.", "No moments survive from a start with parallel spins.", "The band gap is indirect, from a point near k = (0.13, 0.11, −0.04) to the zone-boundary point k = (0, 1, 0). The least direct gap lies at a point near k = (0.04, 0.33, 0). Here k is in the reciprocal axes of the conventional cell.", "The earlier builds can't add it with PAW files that hold 4f electrons in the core. The two runs' gaps are 1.54 eV with the coupling and 2.36 eV without it, and the gap that is given adds that change to the ground state's own."], "on_the_method": {"known_error": "On compounds with a large volume per atom in our tests, it missed measured formation enthalpies by 0.06 eV per atom and volumes by 1.7% on average. Its competing phases and elements may have used any of our builds. Put on one zero, their energies agreed within 0.13 meV per atom in nine of ten, but about one magnetic run in fifty ended in another state."}}, "run_times": {"relaxation_and_ground_state": ["The learned potential PET-OMat, first guess at the structure, which DFT may not use (12 atoms): 6 s on 4 vCPUs (Intel Xeon).", "Our DFT code, r²SCAN+rVV10 single point (12 atoms, 3×3×3 k-mesh, spin-polarised): 33 s on 4 vCPUs (Intel Xeon).", "Our DFT code, r²SCAN+rVV10 single point (12 atoms, 100 k-points): 13 s on 16 vCPUs (Intel Xeon).", "Our DFT code, r²SCAN+rVV10 relaxation (12 atoms, 3×3×3 k-mesh, 5 steps): 19 s on 16 vCPUs (Intel Xeon).", "Our DFT code, r²SCAN+rVV10 single point with band energies, 3 runs (12 atoms, 3×3×3 k-mesh): from 14 s (bands at 54 k-points) to 21 s (bands at 81 k-points) on 16 vCPUs (Intel Xeon), summing to 49 s.", "Our DFT code, r²SCAN+rVV10 single point with band energies (12 atoms, 3×3×3 k-mesh, bands at 15 k-points): 32 s on 4 vCPUs (Intel Xeon).", "Our DFT code, r²SCAN+rVV10 single point with band energies (12 atoms, 18 k-points, bands at 13 k-points): 32 s on 4 vCPUs (Intel Xeon).", "Our DFT code, r²SCAN+rVV10+SOC single point with band energies (12 atoms, 18 k-points, bands at 13 k-points, with a search for the band edges over many further k-points): 2.5 min on 4 vCPUs (Intel Xeon).", "Together these used 38 vCPU-minutes."]}}